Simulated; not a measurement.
{"formula": "Pd6AlSb2", "space_group": "P-62m", "property": "electric field gradients and quadrupole couplings", "method": {"name": "r²SCAN", "program": "our DFT code", "known_error": "In our tests on 74 crystals, 83 quadrupole couplings of various elements lay typically 10% from the measured ones, and within 25% four times in five, though small ones can be far off."}, "notes": ["The gradients are for atoms at rest. Vzz is the tensor's principal value of largest size. A coupling is the size of eQVzz/h, for the isotope's tabulated quadrupole moment Q (Stone, IAEA, INDC(NDS)-0833, 2021). A site's number counts its element's sites in the structure's order.", "Spin–orbit coupling is left out, which can move the gradients at and beside Sb. In our tests it moved some heavy elements' by next to nothing, and Bi's in Bi₂Se₃ by over half."], "caution": "Some of these results are doubtful; see the notes after them.", "structure": {"cell": {"a": 7.04, "c": 3.447}, "sites": [["Pd", "3f", 0.3779, 0, 0], ["Pd", "3g", 0.7415, 0, 0.5], ["Al", "1a", 0, 0, 0], ["Sb", "2d", "1/3", "2/3", 0.5]], "relaxed_in": "r²SCAN", "starting_structure": "a calculated one from the Alexandria database"}, "values": {"sites": {"Pd1": {"Vzz_1e21_V_per_m2": -2.93, "asymmetry": 0.39, "isotope": "105Pd", "quadrupole_coupling_size_MHz": 46.8, "highest_NQR_line_MHz": 13.6}, "Pd2": {"Vzz_1e21_V_per_m2": 2.23, "asymmetry": 0.93, "isotope": "105Pd", "quadrupole_coupling_size_MHz": 35.5, "highest_NQR_line_MHz": 9.5}, "Al": {"Vzz_1e21_V_per_m2": -0.34, "asymmetry": 0.0, "isotope": "27Al", "quadrupole_coupling_size_MHz": 1.2, "highest_NQR_line_MHz": 0.359}, "Sb": {"Vzz_1e21_V_per_m2": 13.7, "asymmetry": 0.0, "Vzz_axis": "along c", "isotope": "121Sb", "quadrupole_coupling_size_MHz": 180, "highest_NQR_line_MHz": 54.1}}}, "ground_state": {"method": "r²SCAN", "program": "our DFT code", "energy_above_hull_meV_per_atom": 0, "magnetic_order": "none"}, "notes_on_the_results": {"notes": ["By Löwdin's projections, Sb's p orbital along the axis of Vzz holds 1.03 electrons, and the two across it 1.15 each on average. These counts move charge from anions to cations, so they compare only between sites with like neighbours, and to about 0.03 electron. In our tests an imbalance of under 0.2 electron followed the gradient poorly.", "The gradient at Pd1 and Pd2 is what is left of large parts that cancel. In our repeats of gradients over 0.3 × 10²¹ V/m² that passed our other checks, our DFT code's and VASP's sizes differed by over a quarter at 3 of 36 sites of Pd and 12 of 55 of Pt.", "At Pd1, Pd2 and Al, a coarser mesh of k-points may change the gradient by up to a quarter, or by 0.04 × 10²¹ V/m² where it is small.", "Where the asymmetry is near 1, Vzz's sign and axis say little."]}, "run_times": {"this_property": ["Our DFT code, r²SCAN single point with electric field gradients (9 atoms, 3,456 k-points): 23 s on 16 vCPUs (AMD EPYC).", "Our DFT code, r²SCAN single point with electric field gradients (9 atoms, 1,458 k-points): 40 s on 4 vCPUs (AMD EPYC).", "Our DFT code, r²SCAN single point (9 atoms, 686 k-points): 35 s on 4 vCPUs (AMD EPYC).", "Together these used 11 vCPU-minutes."]}}